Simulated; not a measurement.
{"formula": "Mg3Cu8Zn", "space_group": "R3m", "property": "optical response and colour of a metal", "method": {"name": "r²SCAN", "program": "dft", "known_error": "In our tests on 21 metals, its reflectance near 633 nm missed the measured one by 4 percentage points in the median, but by 19 to 28 in copper, TiN and AuAl₂, and in an earlier test by 38 in VN."}, "notes": ["The spectrum is that of independent particles, without local fields or spin–orbit coupling. The free electrons' damping isn't calculated, but taken as 0.1 eV. The transitions between bands are smeared by 0.1 eV, and their lifetimes, which would smooth peaks and dips, are left out.", "A reflectance is a flat surface's at normal incidence, and the colour is that of its mirror reflection in daylight. They and ε are means over polarisations. The film is free-standing and has that mean ε, and the sunlight is AM1.5G. The sphere is far smaller than the wavelength, and a value for a range is a mean over photon energy.", "r²SCAN puts the filled d bands of Cu too high, so any transitions from them begin too low, in a true metal by some tenths of an eV.", "The lowest plasmon is taken as the first energy at which ε₁ rises through zero with an ε₂ under 2, or under 5 if that zero is sharp. The strongest peak of energy loss can lie far higher. Over 8 eV ε₁ often grazes zero, so the plasmon can be many eV wide, and another zero could have counted. Its energy hasn't been tested against measurement."], "structure": {"cell": {"a": 4.881, "c": 23.917}, "sites": [["Mg", "3a", 0, 0, 0], ["Mg", "3a", 0, 0, 0.1272], ["Mg", "3a", 0, 0, 0.506], ["Cu", "3a", 0, 0, 0.3149], ["Cu", "3a", 0, 0, 0.8151], ["Cu", "9b", 0.167, 0.833, 0.3977], ["Cu", "9b", 0.1667, 0.8333, 0.899], ["Zn", "3a", 0, 0, 0.6284]], "relaxed_in": "r²SCAN", "starting_structure": "a calculated one from the Alexandria database"}, "values": {"unscreened_plasma_energy_of_free_electrons_eV": 6.74, "least_unscreened_plasma_energy_over_polarisations_eV": 6.63, "polarisation_of_plasmon_and_onset": "none, as they are those of the mean ε", "lowest_plasmon_eV": 11.16, "interband_onset_eV": null, "reflectance_percent": {"450 nm": 63, "550 nm": 75, "633 nm": 75, "650 nm": 76}, "permittivity_at_633_nm": {"ε1": -14, "ε2": 10}, "interband_ε2": {"0.5 eV": 137, "0.75 eV": 32, "1 eV": 14, "1.25 eV": 7.4, "1.5 eV": 4.5, "2 eV": 9.7, "3 eV": 6.9, "5 eV": 4.7}, "plasmonic_quality_−ε1/ε2_at_633_nm": 1.3, "colour_CIELAB": {"L*": 89, "a*": -1, "b*": 9, "C*": 9}, "sunlight_absorbed_by_an_opaque_piece_percent": 18, "daylight_through_a_10_nm_film_percent": 36, "width_of_hyperbolic_range_eV": 0.0, "absorption_of_a_small_sphere_in_water_um2_per_um3": {"400 to 700 nm": 23, "700 to 1350 nm": 1.4}, "mean_interband_ε2_from_800_to_2500_nm": 27}, "ground_state": {"method": "r²SCAN", "program": "dft", "energy_above_hull_meV_per_atom": 25, "magnetic_order": "none"}, "notes_on_the_results": {"notes": ["The free electrons' plasma energy is 6.74 eV (6.6 across c and 7.0 along c). With the transitions between bands, the lowest plasmon lies at 11.16 eV, where the mean ε₁ rises through zero and ε₂, with the free electrons' part, is 1.2.", "Up to 8 eV, the mean ε₂ of the transitions between bands has a local peak of 9.6 at 2.0 eV. It is already over 1 at 0.3 eV, the lowest energy that is looked at, so no onset is given. A clear window, in which it stays under 1 just above the plasmon, is looked for only where the plasmon lies under 5 eV.", "The absorption of a small sphere of it in water has no strong, clear peak between 0.5 and 5 eV, but rises to 113 μm² per μm³ by 5 eV. The sphere's plasmon needs ε₁ near −3.5 and a small ε₂."]}, "run_times": {"this_property": ["r²SCAN single point with independent-particle optics (12 atoms, 392 k-points, 151 bands, k·p interpolation between the k-points): 2.2 min on 4 vCPUs (AMD EPYC)."]}}